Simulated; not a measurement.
{"formula": "LiAc2RuO6", "space_group": "P2_1/c", "property": "electric field gradients and quadrupole couplings", "method": {"name": "r²SCAN", "program": "dft", "known_error": "In our tests on 74 crystals, none a known magnet or with a U, 83 quadrupole couplings lay typically 10% from the measured ones, but small ones can be far off, and in four salts with nearly degenerate d orbitals Fe's Mössbauer splittings were mostly 1.6 to 3 times too large."}, "notes": ["The gradients are for atoms at rest. Vzz is the tensor's principal value of largest size. A coupling is the size of eQVzz/h, for the isotope's tabulated quadrupole moment Q (Stone, IAEA, INDC(NDS)-0833, 2021). A site's number counts its element's sites in the structure's order.", "We haven't compared a gradient at Ac with measurement, so the known error doesn't cover it.", "The values leave out spin–orbit coupling.", "The remaining notes are on the crystal's structure and ground state.", "The magnetic orders were compared without spin–orbit coupling, which is strong on Ru, and can change which is lowest.", "r²SCAN can choose the wrong magnetic order, or give one to a crystal that really has none."], "caution": "Some of these results are doubtful; see the notes after them.", "structure": {"cell": {"a": 5.678, "b": 5.602, "c": 9.76, "beta": 125.5}, "sites": [["Li", "2a", 0, 0, 0], ["Ac", "4e", 0.2517, 0.0091, 0.7494], ["Ru", "2d", 0.5, 0, 0.5], ["O", "4e", 0.2031, 0.0027, 0.2582], ["O", "4e", 0.2773, 0.7322, 0.0291], ["O", "4e", 0.2992, 0.2453, 0.0291]], "relaxed_in": "r²SCAN", "starting_structure": "a guess, made by putting other elements into another crystal's structure, and relaxing or resizing it with learned potentials"}, "values": {"sites": {"Li": {"Vzz_1e21_V_per_m2": -0.041, "asymmetry": 0.62, "isotope": "7Li", "quadrupole_coupling_size_MHz": 0.04, "highest_NQR_line_MHz": 0.021}, "Ac": {"Vzz_1e21_V_per_m2": -13.8, "asymmetry": 0.35}, "Ru": {"Vzz_1e21_V_per_m2": 0.56, "asymmetry": 0.87, "isotope": "101Ru", "quadrupole_coupling_size_MHz": 6.27, "highest_NQR_line_MHz": 1.7}, "O1": {"Vzz_1e21_V_per_m2": 4.69, "asymmetry": 0.28, "isotope": "17O", "quadrupole_coupling_size_MHz": 2.91, "highest_NQR_line_MHz": 0.858}, "O2": {"Vzz_1e21_V_per_m2": 4.51, "asymmetry": 0.15, "isotope": "17O", "quadrupole_coupling_size_MHz": 2.79, "highest_NQR_line_MHz": 0.834}, "O3": {"Vzz_1e21_V_per_m2": 4.53, "asymmetry": 0.12, "isotope": "17O", "quadrupole_coupling_size_MHz": 2.8, "highest_NQR_line_MHz": 0.839}}}, "ground_state": {"method": "r²SCAN", "program": "dft", "energy_above_hull_meV_per_atom": 0, "magnetic_order": "antiferromagnetic"}, "notes_on_the_results": {"notes": ["The gradients are those of the magnetic state, whose order, uneven filling of the orbitals or slight distortion can give a site a gradient or an asymmetry that the structure's symmetry forbids. Where it makes a site's atoms differ, the largest is given. Vzz runs from −0.041 to −0.039 at Li, from −13.8 to −12.5 at Ac and from −0.52 to +0.56 at Ru. An NQR line leaves out the hyperfine field of that order, which would split it.", "Where the asymmetry is near 1, Vzz's sign and axis say little.", "The remaining notes are on the crystal's structure and ground state.", "In its magnetic order, a distortion shifts atoms by up to 0.01 Å, which is averaged out in the structure that is given.", "Without a U, the gap in r²SCAN of a compound with moments on an open d shell can be several times too narrow."]}, "run_times": {"this_property": ["r²SCAN single point with electric field gradients (40 atoms, 96 k-points, spin-polarised): 98 s on 16 vCPUs (Intel Xeon)."]}}